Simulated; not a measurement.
{"formula": "BeSnCl4", "space_group": "Pmn2_1", "property": "band gap", "method": {"name": "HSE06, without phonons or spin–orbit coupling, but for the values that name the coupling", "program": "dft", "known_error": "In our tests on 31 oxides and halides of Zn, Cd, Ga, In, Ge, Sn or Sb, HSE06's gap was nearly always narrower than the measured one, by 0.55 eV on average."}, "notes": ["HSE06's band edges were sought on its k-mesh, at points where the ground state's bands lie at or near their edges, and where its own levels pointed to a narrower gap. So a place that symmetry doesn't fix is usually taken from those bands, and is only rough.", "The change that spin–orbit coupling makes to the gap is from HSE06 made self-consistent with it.", "Coordinates of k are in the reciprocal axes of the conventional cell."], "values": {"band_gap_eV": 3.94, "gap_type": "indirect", "valence_top_at": "near k = (0.25, 0.5, 0)", "conduction_bottom_at": "zone-boundary point k = (0.5, 0.5, 0.5)", "least_direct_gap_eV": 4.07, "least_direct_gap_at": "near k = (0.25, 0.5, 0)", "band_gap_with_spin_orbit_eV": 3.75, "least_direct_gap_with_spin_orbit_eV": 3.93}, "structure": {"cell": {"a": 8.635, "b": 5.89, "c": 5.973}, "sites": [["Be", "2a", 0, 0.174, 0], ["Sn", "2a", 0, 0.5973, 0.4233], ["Cl", "2a", 0, 0.2049, 0.6647], ["Cl", "2a", 0, 0.8362, 0.0286], ["Cl", "4b", 0.1841, 0.3254, 0.1583]], "relaxed_in": "r²SCAN+rVV10", "starting_structure": "a calculated one from the Alexandria database"}, "ground_state": {"method": "r²SCAN+rVV10", "program": "dft", "energy_above_hull_meV_per_atom": 41, "band_gap_eV": 3.37, "band_gap_with_spin_orbit_eV": 3.18, "magnetic_order": "none"}, "run_times": {"this_property": ["HSE06 single point with band energies, 2 runs (12 atoms): 19 s (18 k-points, bands at 4 k-points) and 35 s (24 k-points, bands at 8 k-points) on 16 vCPUs (Intel Xeon).", "HSE06+SOC single point with band energies (12 atoms, 18 k-points, bands at 4 k-points): 64 s on 16 vCPUs (Intel Xeon).", "Together these used 31 vCPU-minutes."]}}